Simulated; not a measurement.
{"formula": "KH3Se2O6", "space_group": "Pbcn", "property": "orbital make-up of the electronic states", "method": {"name": "r²SCAN+rVV10, with Löwdin's projections of the states", "program": "our DFT code", "known_error": "In our tests on 61 crystals, our DFT code and VASP agreed within 0.05 eV on a centre and 1 point on a share nine times in ten, but another choice of orbitals often changes a share by 10 to 60% of itself, and typically moves a centre by 0.1 eV, or by 0.3 for an early metal's d and 0.7 for a metal's p."}, "notes": ["Our DFT code projects the states on free atoms' orbitals, made orthogonal by Löwdin's method, and our own script averages over energy, so counts and shares are approximate.", "A shell's centre is the mean energy of the middle 80% of its filled states, over all its element's atoms, and its marks are the means around their 10% and 90% points. Its count includes its share of the bonds, so a formally empty shell has one too.", "Energies are from the valence-band top, and states are counted down to −12 eV, or −17 for K 3p. A shell may have gaps between its marks, so its centre is a mean and needn't be a level. Weight in a distant band can pull a mark far out, and the centre too.", "The shares of the highest filled and the lowest empty state are means over any states that are degenerate with them. Those within 0.3 eV can differ, since a flatter band nearby can outweigh that state.", "The rest of the states lies in shells that aren't named, such as most elements' outer s, or in no orbital, as between the atoms. Most metals' empty p shells aren't projected on, so their neighbours' counts and shares take in part of that weight.", "These states are calculated without spin–orbit coupling, which would split Se 4p.", "The remaining notes are on the crystal's structure and ground state.", "The gap in r²SCAN+rVV10 is typically 20 to 30% too narrow, by our tests."], "caution": "Some of these results are doubtful; see the notes after them.", "values": {"filled_shells": {"K 3p": {"electrons_per_atom": 6.0, "centre_eV": -10.71, "lower_mark_eV": -11.1, "upper_mark_eV": -10.5}, "H 1s": {"electrons_per_atom": 0.4, "centre_eV": -6.65, "lower_mark_eV": -11.1, "upper_mark_eV": -2.8}, "Se 4p": {"electrons_per_atom": 2.2, "centre_eV": -4.46, "lower_mark_eV": -7.1, "upper_mark_eV": -1.1}, "O 2p": {"electrons_per_atom": 4.9, "centre_eV": -2.55, "lower_mark_eV": -6.9, "upper_mark_eV": -0.5}}, "shares_within_0.3_eV_of_the_valence_band_top_percent": {"O 2p": 77, "Se 4p": 11, "the rest": 11}, "shares_within_0.3_eV_of_the_conduction_band_bottom_percent": {"Se 4p": 55, "O 2p": 23, "H 1s": 3, "the rest": 19}, "shares_of_the_highest_filled_state_percent": {"O 2p": 74, "Se 4p": 14, "H 1s": 1, "the rest": 11}, "shares_of_the_lowest_empty_state_percent": {"Se 4p": 56, "O 2p": 20, "H 1s": 4, "the rest": 19}}, "structure": {"cell": {"a": 15.927, "b": 6.075, "c": 6.246}, "sites": [["K", "4c", 0, 0.1815, 0.25], ["H", "4c", 0, 0.62, 0.25], ["H", "8d", 0.1751, 0.0649, 0.5356], ["Se", "8d", 0.1505, 0.3208, 0.7971], ["O", "8d", 0.0638, 0.3894, 0.6443], ["O", "8d", 0.1124, 0.1091, 0.9359], ["O", "8d", 0.2103, 0.1889, 0.5973]], "relaxed_in": "r²SCAN+rVV10", "starting_structure": "a calculated one from the Materials Project"}, "ground_state": {"method": "r²SCAN+rVV10", "program": "our DFT code", "energy_above_hull_meV_per_atom": 0, "magnetic_order": "none"}, "notes_on_the_results": {"notes": ["What a shell has below the lowest energy that is counted, as in the 2s bands of N, O and F, is left out, so its count can be short. That limit may run through a band here, so the marks and centres of H 1s may depend on it.", "The highest energy at which K 3p holds most of the states is −10.47 eV, with no empty range between that and the next filled states."]}, "run_times": {"this_property": ["Our DFT code, r²SCAN+rVV10 single point with density of states (48 atoms, 48 k-points, 324-point k-mesh for the density of states): 82 s on 16 vCPUs (AMD EPYC)."]}}